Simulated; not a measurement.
{"formula": "Na2ZnSiTe4", "space_group": "I-42m", "property": "spin–orbit splittings at the band edges", "method": {"name": "r²SCAN with spin–orbit coupling", "program": "dft", "known_error": "In our tests on 11 semiconductors with no atom heavier than tellurium, r²SCAN's split-off energies were typically 5% under the measured ones (in Carrier and Wei, arXiv:cond-mat/0403409), while its gaps are usually too narrow, and its spin splittings have had only one test against measurement (Sakano et al., arXiv:1205.3005)."}, "notes": ["The bands, and so the gap, were made self-consistent with spin–orbit coupling, with no atom moved.", "Coordinates of k are in the reciprocal axes of the conventional cell.", "The remaining notes are on the crystal's structure and ground state.", "Without spin–orbit coupling, a narrow gap in r²SCAN+rVV10 of a compound of Sb, Te, Hg or Tl can be too wide as well as too narrow."], "structure": {"cell": {"a": 8.121, "c": 6.765}, "sites": [["Na", "4c", 0, 0.5, 0], ["Zn", "2a", 0, 0, 0], ["Si", "2b", 0, 0, 0.5], ["Te", "8i", 0.1725, 0.1725, 0.2662]], "relaxed_in": "r²SCAN+rVV10", "starting_structure": "a calculated one, made by putting other elements into a structure from the Materials Project or the Crystallography Open Database and relaxing it with the learned potential PET-OMat"}, "values": {"r²SCAN_gap_without_the_coupling_eV": 0.79, "r²SCAN_gap_with_the_coupling_eV": 0.71, "valence_top_at": "near k = (0.25, 0.25, 0)", "conduction_bottom_at": "near k = (0.99, 0.01, 0)", "valence_spin_splitting_meV": 28, "conduction_spin_splitting_meV": 4, "conduction_spin_splitting_coefficient_α_eV_Å": 0.18}, "ground_state": {"method": "r²SCAN+rVV10", "program": "dft", "energy_above_hull_meV_per_atom": 29, "magnetic_order": "none"}, "notes_on_the_results": {"notes": ["Without the coupling, neither edge is a threefold level that lies clear of the other bands, so no split-off energy is given.", "Spins at the valence edge: the band's two branches lie 28 meV apart. The edge is a valley away from the k-points at which time reversal makes them meet, so it has no linear coefficient.", "Spins at the conduction edge: the band's two branches lie 4.0 meV apart. The edge lies 0.011 Å⁻¹ from the zone-boundary point k = (1, 0, 0), where time reversal makes them meet, and under 1 meV lower than the band there. Near that point they part by 2αk, with a linear coefficient α of 0.18 eV Å across [0 0 1] and next to nothing along it. The spins turn the opposite way to k as k goes round the point, in Dresselhaus's pattern. Their component along any one axis makes up at most 50% of their squared length, with each direction of k weighted by its splitting squared. Rashba's pattern makes up 0% of the spins' squared length, with the same weights."]}, "run_times": {"this_property": ["r²SCAN single point, 2 runs (8 atoms): 4 s (45 k-points) and 8 s (192 k-points) on 4 vCPUs (AMD EPYC 9R45).", "r²SCAN single point with band energies, 2 runs (8 atoms, 5×5×5 k-mesh): 9 s (bands at 16 k-points) and 23 s (bands at 59 k-points) on 4 vCPUs.", "r²SCAN+SOC single point with band energies (8 atoms, 4×4×4 k-mesh, with a search for the band edges over many further k-points): 32 s on 16 vCPUs (Intel Xeon).", "Together these used 11 vCPU-minutes."]}}